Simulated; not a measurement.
{"formula": "C6H7AuN4", "space_group": "P-1", "property": "effective masses", "method": {"name": "r²SCAN+rVV10 without spin–orbit coupling or phonons, as the bare bands' conductivity masses, averaged over each edge's carriers at 300 K", "program": "The DFT code and BoltzTraP2 26.3.1"}, "notes": ["A carrier's mass is the harmonic mean over directions.", "The distance to the next band is the least at one k-point, among the states within 0.1 eV of the edge.", "Spin–orbit coupling on its heavy atoms can change the masses markedly.", "Coordinates of k are in the reciprocal axes of the conventional cell.", "The remaining notes are on the crystal's structure and ground state.", "In a crystal of molecules, the gap in r²SCAN+rVV10 was typically 35 to 45% narrower than by G₀W₀ in our tests."], "caution": "Some of these results are doubtful; see the notes after them.", "values": {"electron_mass_mₑ": 2.9, "electron_masses_by_direction_mₑ": {"at 24° from [01−1]": 1.9, "at 16° from [111]": 2.9, "at 12° from a": 6.8}, "electron_density_of_states_mass_mₑ": 3.8, "effective_density_of_conduction_states_at_300_K_per_cm3": 1.8e+20, "conduction_bottom_at": "zone-boundary point k = (0.5, 0, 0)", "distance_to_the_next_conduction_band_eV": 0.55, "hole_mass_mₑ": 3.8, "hole_masses_by_direction_mₑ": {"at 15° from [110]": 1.6, "at 16° from [011]": 6.6, "at 11° from [1−11]": 40}, "hole_density_of_states_mass_mₑ": 5.6, "effective_density_of_valence_states_at_300_K_per_cm3": 3.4e+20, "valence_top_at": "zone-boundary point k = (0, 0.5, −0.5)", "distance_to_the_next_valence_band_eV": 0.04}, "structure": {"cell": {"a": 6.76, "b": 6.616, "c": 10.153, "alpha": 100.02, "beta": 95.42, "gamma": 115.97}, "sites": [["Au", "2i", 0.229, 0.0844, 0.4301], ["C", "2i", 0.0021, 0.9247, 0.2606], ["C", "2i", 0.1738, 0.6275, 0.6542], ["C", "2i", 0.1508, 0.6987, 0.9027], ["C", "2i", 0.2874, 0.7341, 0.0209], ["C", "2i", 0.4591, 0.695, 0.8517], ["C", "2i", 0.4734, 0.2572, 0.5915], ["N", "2i", 0.1271, 0.1652, 0.8414], ["N", "2i", 0.2615, 0.6752, 0.7988], ["N", "2i", 0.3768, 0.6346, 0.3172], ["N", "2i", 0.4773, 0.7308, 0.9862], ["H", "2i", -0.0139, 0.6855, 0.8826], ["H", "2i", -0.0076, 0.5233, 0.6369], ["H", "2i", 0.2154, 0.7896, 0.6237], ["H", "2i", 0.2478, 0.5331, 0.5965], ["H", "2i", 0.2653, 0.757, 0.1251], ["H", "2i", 0.3807, 0.2398, 0.9472], ["H", "2i", 0.4218, 0.3239, 0.2062]], "relaxed_in": "r²SCAN+rVV10", "starting_structure": "a measured one from the Crystallography Open Database"}, "ground_state": {"method": "r²SCAN+rVV10", "program": "dft", "energy_above_hull_meV_per_atom": 246, "magnetic_order": "none"}, "notes_on_the_results": {"notes": ["The remaining notes are on the crystal's structure and ground state.", "Its volume ends 9% smaller than in the measured structure from which it began. The calculation leaves out thermal and zero-point expansion."], "on_the_method": {"known_error": "We have no test on crystals of molecules or on bands as narrow as its holes', whose masses depend strongly on the functional, and whose real carriers often hop as small polarons."}}, "run_times": {"this_property": ["r²SCAN+rVV10 single point with band energies, 6 runs (36 atoms, 32 k-points): from 9 s (bands at 1 k-point) to 50 s (bands at 320 k-points) on 16 vCPUs, summing to 2.5 min.", "BoltzTraP2, band interpolation and Boltzmann transport (36 atoms, 5 bands, 524 irreducible k-points): 7 s on 4 vCPUs (AMD EPYC).", "Together these used 41 vCPU-minutes."]}}